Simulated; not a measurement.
{"formula": "Sr3MgRe2N6", "space_group": "P-3m1", "property": "electric field gradients and quadrupole couplings", "method": {"name": "r²SCAN", "program": "dft", "known_error": "In our tests on 74 crystals, 83 quadrupole couplings of various elements lay typically 10% from the measured ones, and within 25% four times in five, though small ones can be far off."}, "notes": ["The gradients are for atoms at rest. Vzz is the tensor's principal value of largest size. A coupling is the size of eQVzz/h, for the isotope's tabulated quadrupole moment Q (Stone, IAEA, INDC(NDS)-0833, 2021). A site's number counts its element's sites in the structure's order. The gradients are calculated with harder PAW data than usual, which can change the gradients at elements other than Re by about a tenth.", "Spin–orbit coupling is left out, which can move the gradients at and beside Re. In our tests it moved some heavy elements' by next to nothing, and Bi's in Bi₂Se₃ by over half.", "The remaining notes are on the crystal's structure and ground state.", "The gap in r²SCAN is typically 20 to 30% too narrow, by our tests."], "structure": {"cell": {"a": 5.977, "c": 6.718}, "sites": [["Sr", "1a", 0, 0, 0], ["Sr", "2d", "1/3", "2/3", 0.302], ["Mg", "1b", 0, 0, 0.5], ["Re", "2d", "1/3", "2/3", 0.768], ["N", "6i", 0.1666, 0.8334, 0.7054]], "relaxed_in": "r²SCAN", "starting_structure": "a calculated one from the Alexandria database"}, "values": {"sites": {"Sr1": {"Vzz_1e21_V_per_m2": -7.84, "asymmetry": 0.0, "isotope": "87Sr", "quadrupole_coupling_size_MHz": 57.8, "highest_NQR_line_MHz": 9.64}, "Sr2": {"Vzz_1e21_V_per_m2": 0.25, "asymmetry": 0.0, "isotope": "87Sr", "quadrupole_coupling_size_MHz": 1.86, "highest_NQR_line_MHz": 0.309}, "Mg": {"Vzz_1e21_V_per_m2": -0.64, "asymmetry": 0.0, "isotope": "25Mg", "quadrupole_coupling_size_MHz": 3.08, "highest_NQR_line_MHz": 0.925}, "Re": {"Vzz_1e21_V_per_m2": 42.1, "asymmetry": 0.0, "Vzz_axis": "along c", "isotope": "187Re", "quadrupole_coupling_size_MHz": 1973, "highest_NQR_line_MHz": 592}, "N": {"Vzz_1e21_V_per_m2": 5.46, "asymmetry": 0.51, "isotope": "14N", "quadrupole_coupling_size_MHz": 2.7, "highest_NQR_line_MHz": 2.37}}}, "ground_state": {"method": "r²SCAN", "program": "dft", "energy_above_hull_meV_per_atom": 0, "magnetic_order": "none"}, "notes_on_the_results": {"notes": ["By Löwdin's projections, Re's d orbitals hold 5.24 electrons, and dxy + dx²−y² − (dxz + dyz)/2 − dz² is −0.38, with z along the axis of Vzz. These counts move charge from anions to cations, so they compare only between sites with like neighbours, and to about 0.03 electron. A positive imbalance makes Vzz more positive, but uneven p orbitals, which aren't counted, often outweigh it."]}, "run_times": {"this_property": ["r²SCAN single point with electric field gradients (12 atoms, 243 k-points, 800 eV cutoff): 17 s on 4 vCPUs (AMD EPYC).", "r²SCAN single point (12 atoms, 243 k-points): 12 s on 4 vCPUs (AMD EPYC).", "Together these used 1.9 vCPU-minutes."]}}